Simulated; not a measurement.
{"series": "Capture at the (+2/+1) level of Sb_Si in silicon, alone and with a neighbouring defect", "what_changes": "the neighbour", "about": "These values are gathered from the members' own records, and the series may have further members that aren't given here. A pair of members is compared in the methods that have both. The methods disagree on it if two put it in opposite orders, each by more than any stated margin, and it's otherwise too close to tell if one is within that margin. Signs are counted likewise. A percentage is null where the mean size is within the margin. Agreement between methods doesn't show that they're right.", "quantities": [{"quantity": "the level above the valence band, in eV", "methods_and_checks": ["DFT, in supercells of 120 to 224 sites, with the screened hybrid HSE06, r²SCAN with 1/ε∞ of exact exchange (DD-r²SCAN), the middle-range hybrid HISS and plain r²SCAN. Each has its own band edges and its own curves, along the line between the two charges' minima. A small v is a vacancy. HSE06's levels passed their lab check, missing 55 measured ones, mostly in Si, Ge and GaN, by 0.13 eV on average (10% of the gap), while HISS's and r²SCAN's failed it. HSE06's differences within a host missed by 0.14 eV, nearly their own mean size, its only three in oxides were about 0.4 eV too shallow, and no gate oxide or silicon nitride was checked."], "members": [{"member": "Sb_Si–H_i", "note": "+1 is never the stable charge. Its own record has further notes.", "HSE06": 0.65, "DD-r²SCAN": 0.57, "HISS": 0.89, "r²SCAN": 0.34}, {"member": "Sb_Si–N_i", "note": "Its own record has further notes. It's outside the gap in r²SCAN.", "HSE06": 0.17, "DD-r²SCAN": 0.09, "HISS": 0.32, "r²SCAN": -0.08}, {"member": "Sb_Si–F_i", "note": "+1 is never the stable charge. Its own record has further notes.", "HSE06": 0.78, "DD-r²SCAN": 0.72, "HISS": 1.04, "r²SCAN": 0.48}, {"member": "Sb_Si–Cl_i", "note": "+1 is never the stable charge. Its own record has further notes.", "HSE06": 0.7, "DD-r²SCAN": 0.64, "HISS": 0.94, "r²SCAN": 0.41}, {"member": "As_Si–Sb_Si", "note": "Its own record has further notes.", "HSE06": 0.78, "DD-r²SCAN": 0.71, "HISS": 1.02, "r²SCAN": 0.46}, {"member": "Sb_Si–Sb_Si", "note": "Its own record has further notes.", "HSE06": 0.89, "HISS": 1.17}, {"member": "Sb_Si–Te_Si", "note": "Its own record has further notes. In Sb_Si–Te_Si(+1), Te has left its site.", "HSE06": 0.24, "DD-r²SCAN": 0.28, "HISS": 0.46, "r²SCAN": 0.08}, {"member": "Bi_Si–Sb_Si", "note": "Its own record has further notes.", "DD-r²SCAN": 0.73, "HISS": 1.06, "r²SCAN": 0.46}]}, {"quantity": "the mean of the two charges' relaxation energies, in eV", "methods_and_checks": ["DFT, in supercells of 120 to 224 sites, with the screened hybrid HSE06, r²SCAN with 1/ε∞ of exact exchange (DD-r²SCAN), the middle-range hybrid HISS and plain r²SCAN. Each has its own band edges and its own curves, along the line between the two charges' minima. A small v is a vacancy. These missed their lab check: 20 in HSE06, mostly in GaN, were too large by 0.17 eV on average (53% of their mean), as an offset and not a factor, though changes within a host were good to 28%."], "members": [{"member": "Sb_Si–H_i", "note": "+1 is never the stable charge. Its own record has further notes.", "HSE06": 0.06, "DD-r²SCAN": 0.06, "HISS": 0.08, "r²SCAN": 0.05}, {"member": "Sb_Si–N_i", "note": "Its own record has further notes.", "r²SCAN": 0.12}, {"member": "Sb_Si–F_i", "note": "+1 is never the stable charge. Its own record has further notes. HSE06's, DD-r²SCAN's, HISS's and r²SCAN's rest on an extended curve.", "HSE06": 0.17, "DD-r²SCAN": 0.16, "r²SCAN": 0.08}, {"member": "Sb_Si–Cl_i", "note": "+1 is never the stable charge. Its own record has further notes. HSE06's, DD-r²SCAN's, HISS's and r²SCAN's rest on an extended curve.", "HSE06": 0.22, "DD-r²SCAN": 0.22, "HISS": 0.28}, {"member": "As_Si–Sb_Si", "note": "Its own record has further notes.", "HSE06": 0.07, "DD-r²SCAN": 0.08, "HISS": 0.11, "r²SCAN": 0.03}, {"member": "Sb_Si–Sb_Si", "note": "Its own record has further notes.", "HSE06": 0.01, "DD-r²SCAN": 0.01, "HISS": 0.01, "r²SCAN": 0.01}, {"member": "Sb_Si–Te_Si", "note": "Its own record has further notes. In Sb_Si–Te_Si(+1), Te has left its site. r²SCAN's rests on an extended curve.", "HSE06": 0.42, "HISS": 0.48, "r²SCAN": 0.34}, {"member": "Bi_Si–Sb_Si", "note": "Its own record has further notes.", "HSE06": 0.03, "DD-r²SCAN": 0.03, "HISS": 0.04, "r²SCAN": 0.02}]}, {"quantity": "the classical barrier to capturing an electron, in eV, where the level is in the gap and the curves give one under 2.5", "methods_and_checks": ["DFT, in supercells of 120 to 224 sites, with the screened hybrid HSE06, r²SCAN with 1/ε∞ of exact exchange (DD-r²SCAN), the middle-range hybrid HISS and plain r²SCAN. Each has its own band edges and its own curves, along the line between the two charges' minima. A small v is a vacancy. These missed their lab check: half of 16 in HSE06 were 0.12 to 2.3 eV where the measured activation energy is under 0.09, so a high one doesn't show that the real capture is slow."], "members": [{"member": "Sb_Si–H_i", "note": "+1 is never the stable charge. Its own record has further notes. HSE06's, DD-r²SCAN's, HISS's and r²SCAN's rest on an extended curve."}, {"member": "Sb_Si–N_i", "note": "Its own record has further notes. HSE06's is not found, as the level stops moving."}, {"member": "Sb_Si–F_i", "note": "+1 is never the stable charge. Its own record has further notes. HSE06's is 0.2 to 0.6, by where the extension begins."}, {"member": "Sb_Si–Cl_i", "note": "+1 is never the stable charge. Its own record has further notes. HSE06's is 0.2 to 0.4, by where the extension begins."}, {"member": "As_Si–Sb_Si", "note": "Its own record has further notes. HSE06's is 0.9 to 1.5, by where the extension begins. r²SCAN's rests on an extended curve."}, {"member": "Sb_Si–Sb_Si", "note": "Its own record has further notes. HSE06's and HISS's rest on an extended curve."}, {"member": "Sb_Si–Te_Si", "note": "Its own record has further notes. In Sb_Si–Te_Si(+1), Te has left its site. HSE06's is not found, as the level stops moving."}, {"member": "Bi_Si–Sb_Si", "note": "Its own record has further notes. HSE06's is not found, as too few points count."}]}, {"quantity": "the classical barrier to capturing a hole, in eV, where the level is in the gap and the curves give one under 2.5", "methods_and_checks": ["DFT, in supercells of 120 to 224 sites, with the screened hybrid HSE06, r²SCAN with 1/ε∞ of exact exchange (DD-r²SCAN), the middle-range hybrid HISS and plain r²SCAN. Each has its own band edges and its own curves, along the line between the two charges' minima. A small v is a vacancy. These missed their lab check: half of 16 in HSE06 were 0.12 to 2.3 eV where the measured activation energy is under 0.09, so a high one doesn't show that the real capture is slow."], "members": [{"member": "Sb_Si–H_i", "note": "+1 is never the stable charge. Its own record has further notes. HISS's rests on an extended curve."}, {"member": "Sb_Si–N_i", "note": "Its own record has further notes.", "HSE06": 0.0, "DD-r²SCAN": 0.01, "HISS": 0.03}, {"member": "Sb_Si–F_i", "note": "+1 is never the stable charge. Its own record has further notes."}, {"member": "Sb_Si–Cl_i", "note": "+1 is never the stable charge. Its own record has further notes. HSE06's and DD-r²SCAN's rest on an extended curve.", "DD-r²SCAN": 0.08, "HISS": 0.22, "r²SCAN": 0.03}, {"member": "As_Si–Sb_Si", "note": "Its own record has further notes."}, {"member": "Sb_Si–Sb_Si", "note": "Its own record has further notes. HSE06's is over 2.5. DD-r²SCAN's and r²SCAN's rest on an extended curve."}, {"member": "Sb_Si–Te_Si", "note": "Its own record has further notes. In Sb_Si–Te_Si(+1), Te has left its site.", "HSE06": 0.09, "DD-r²SCAN": 0.06, "HISS": 0.02}, {"member": "Bi_Si–Sb_Si", "note": "Its own record has further notes. HSE06's and HISS's rest on an extended curve."}]}]}